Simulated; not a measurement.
{"formula": "CaMgNi2Ge2", "space_group": "P-3m1", "property": "band gap", "method": {"name": "HSE06, without phonons or spin–orbit coupling", "program": "dft", "known_error": "In our tests HSE06 closed several narrow gaps, of up to 0.3 eV, and an optical one of 0.75 eV. A zero can also be false where the real crystal has a lower symmetry."}, "values": {"band_gap_eV": 0.0}, "structure": {"cell": {"a": 4.136, "c": 6.885}, "sites": [["Ca", "1a", 0, 0, 0], ["Mg", "1b", 0, 0, 0.5], ["Ni", "2d", "1/3", "2/3", 0.3511], ["Ge", "2d", "1/3", "2/3", 0.7111]], "relaxed_in": "r²SCAN", "starting_structure": "a calculated one from the Alexandria database"}, "ground_state": {"method": "r²SCAN", "program": "dft", "energy_above_hull_meV_per_atom": 19, "band_gap_eV": 0.0, "magnetic_order": "none"}, "run_times": {"this_property": ["HSE06 single point with band energies (6 atoms, 196 k-points, bands at 9 k-points): 90 s on 16 vCPUs (AMD EPYC)."]}}